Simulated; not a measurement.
{"formula": "K2AgGaF6", "space_group": "Fm-3m", "property": "orbital make-up of the electronic states", "method": {"name": "r²SCAN, with Löwdin's projections of the states", "program": "our DFT code", "known_error": "In our tests on 61 crystals, our DFT code and VASP agreed within 0.05 eV on a centre and 1 point on a share nine times in ten, but another choice of orbitals often changes a share by 10 to 60% of itself, and typically moves a centre by 0.1 eV, or by 0.3 for an early metal's d and 0.7 for a metal's p."}, "notes": ["Our DFT code projects the states on free atoms' orbitals, made orthogonal by Löwdin's method, and our own script averages over energy, so counts and shares are approximate.", "A shell's centre is the mean energy of the middle 80% of its filled states, over all its element's atoms, and its marks are the means around their 10% and 90% points. Its count includes its share of the bonds, so a formally empty shell has one too.", "What a shell has below the lowest energy that is counted, as in the 2s bands of N, O and F, is left out, so its count can be short.", "Energies are from the valence-band top, and states are counted down to −12 eV, or −17 for K 3p and Ga 4s. A shell may have gaps between its marks, so its centre is a mean and needn't be a level. Weight in a distant band can pull a mark far out, and the centre too.", "The shares of the highest filled and the lowest empty state are means over any states that are degenerate with them. Those within 0.3 eV can differ, since a flatter band nearby can outweigh that state.", "The remaining notes are on the crystal's structure and ground state.", "r²SCAN puts Cu's and Ag's filled d levels too high, so such a compound's gap is typically 1 to 2 eV too narrow, and can close."], "caution": "Some of these results are doubtful; see the notes after them.", "structure": {"cell": {"a": 8.508}, "sites": [["K", "8c", 0.25, 0.25, 0.25], ["Ag", "4a", 0, 0, 0], ["Ga", "4b", 0.5, 0.5, 0.5], ["F", "24e", 0.278, 0, 0]], "relaxed_in": "r²SCAN", "starting_structure": "a calculated one from the Materials Project"}, "values": {"filled_shells": {"K 3p": {"electrons_per_atom": 6.0, "centre_eV": -12.56, "lower_mark_eV": -12.6, "upper_mark_eV": -12.5}, "Ag 4d": {"electrons_per_atom": 9.9, "centre_eV": -0.88, "lower_mark_eV": -2.8, "upper_mark_eV": -0.2}, "Ga 4s": {"electrons_per_atom": 0.4, "centre_eV": -7.45, "lower_mark_eV": -7.6, "upper_mark_eV": -5.7}, "Ga 4p": {"electrons_per_atom": 0.5, "centre_eV": -5.45, "lower_mark_eV": -5.8, "upper_mark_eV": -3.5}, "F 2p": {"electrons_per_atom": 5.7, "centre_eV": -4.01, "lower_mark_eV": -5.9, "upper_mark_eV": -3.0}}, "shares_within_0.3_eV_of_the_valence_band_top_percent": {"Ag 4d": 81, "F 2p": 17, "the rest": 2}, "shares_within_0.3_eV_of_the_conduction_band_bottom_percent": {"Ga 4s": 10, "F 2p": 2, "the rest": 88}, "shares_of_the_highest_filled_state_percent": {"Ag 4d": 77, "F 2p": 22, "the rest": 1}, "shares_of_the_lowest_empty_state_percent": {"Ga 4s": 10, "the rest": 90}}, "ground_state": {"method": "r²SCAN", "program": "our DFT code", "energy_above_hull_meV_per_atom": 12, "magnetic_order": "none"}, "notes_on_the_results": {"notes": ["The highest energy at which K 3p holds most of the states is −12.46 eV, and the next band begins 4.75 eV above that.", "The rest of the states lies in shells that aren't named, such as most elements' outer s, or in no orbital, as between the atoms. At the conduction-band bottom it is so large that the named shells are a poor description. Most metals' empty p shells aren't projected on, so their neighbours' counts and shares take in part of that weight."]}, "run_times": {"this_property": ["Our DFT code, r²SCAN single point with density of states (10 atoms, 5×5×5 k-mesh, 11×11×11 k-mesh for the density of states): 5 s on 16 vCPUs (Intel Xeon)."]}}